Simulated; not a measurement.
{"formula": "Cu2SeS", "space_group": "P-4m2", "property": "Bader charges", "method": {"name": "r²SCAN, with Bader's analysis of the density", "program": "our DFT code", "known_error": "In our tests on over 100 crystals, our DFT code's and VASP's mean charges of an element differed by 0.01 e in the median, and by about 0.3 e at most, in perchlorates, where our DFT code's match a calculation with all the electrons."}, "notes": ["A Bader charge is not an oxidation state: in a salt it's usually smaller, and in an alloy it also counts how the atoms share the space.", "Our own script averages the atoms' charges, and gives any maximum of the density on a bond between two like atoms of a non-metal or metalloid to those atoms.", "Electrons between the atoms, as in an electride, count as an atom's unless the density has a maximum there."], "structure": {"cell": {"a": 3.74, "c": 5.322}, "sites": [["Cu", "2g", 0, 0.5, 0.2712], ["Se", "1a", 0, 0, 0], ["S", "1c", 0.5, 0.5, 0.5]], "relaxed_in": "r²SCAN", "starting_structure": "a calculated one, made by putting other elements into a structure from the Materials Project or the Crystallography Open Database and relaxing it with the learned potential PET-OMat"}, "values": {"mean_charges_e": {"Cu": 0.57, "Se": -0.45, "S": -0.7}, "mean_basin_volumes_Å3": {"Cu": 13.3, "Se": 25.5, "S": 22.4}}, "ground_state": {"method": "r²SCAN", "program": "our DFT code", "energy_above_hull_meV_per_atom": 15, "magnetic_order": "none"}, "run_times": {"this_property": ["Our DFT code, r²SCAN single point with Bader charges (4 atoms, 2,916 k-points): 25 s on 4 vCPUs (AMD EPYC)."]}}